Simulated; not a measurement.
{"material": "Al4Ca", "structure_type": "space group I4/mmm", "space_group": "I4/mmm (139)", "method": "Plane-wave PAW DFT, on a perfect, fully ordered crystal. r²SCAN, PBEsol and RPBE each relaxed it at 0 K within its space group, and searched its primitive cell for a lower electronic or magnetic state. Each keeps its own lattice. The main method is r²SCAN, whose lattice and moments any further method takes, with no such search. Spin–orbit coupling is left out unless it's named. Each film or square line is a flawless single crystal at 295 K, with the bulk's bands, and with walls that are assumed to scatter every electron diffusely. Grain boundaries, liners, surface states and confinement are left out, so the narrowest widths only show that model's limit. It's solved in the relaxation-time approximation, in which each state takes the transport time of the nearest patch of the Fermi surface in the bulk's full Boltzmann solution for scattering by phonons. A mean is over 192 evenly spread orientations, as for long grains in series.", "lab_check": "This model passed its lab check on elemental metals' films. With diffuse faces the main method differed from 16 measured rises in resistivity of thin single-crystal films, of 6 elemental metals and nearly all from one laboratory, by 39% on average (12 too low), where our limit for passing is 50%, and gave about half of the one magnet's. It differed from 12 less certain values by a factor of 1.5 on average. An earlier study of this model missed a stricter limit on more films. Lines are unchecked. No compound has a firm check.", "conventional_cell_by_method": {"r²SCAN": {"a_A": 4.3331, "c_A": 11.1918}, "PBEsol": {"a_A": 4.2968, "c_A": 11.2075}, "RPBE": {"a_A": 4.3897, "c_A": 11.3197}}, "primitive_cell_in_r²SCAN": {"vectors_A": [[-2.1666, 2.1666, 5.5959], [2.1666, -2.1666, 5.5959], [2.1666, 2.1666, -5.5959]], "fractional_sites": [["Ca", 0.0, 0.0, 0.0], ["Al", 0.75, 0.25, 0.5], ["Al", 0.3863, 0.3863, 0.0], ["Al", 0.6137, 0.6137, 0.0], ["Al", 0.25, 0.75, 0.5]]}, "largest_difference_from_a_fuller_solution_on_the_Cartesian_axes_at_5_to_20_nm_percent": {"r²SCAN": 4.2, "PBEsol": 2.0, "RPBE": 4.7}, "widths_nm": [2, 3, 4, 5, 7, 10, 15, 20, 30, 50], "mean_resistivity_uohm_cm": {"r²SCAN": {"bulk": 28.1, "film": [82.2, 66.0, 57.3, 51.8, 45.3, 40.1, 36.0, 33.9, 31.8, 30.2], "line": [147.0, 108.0, 88.5, 76.5, 62.6, 52.0, 43.7, 39.6, 35.5, 32.4]}, "PBEsol": {"bulk": 25.3, "film": [70.0, 56.5, 49.3, 44.8, 39.4, 35.1, 31.7, 30.0, 28.3, 27.1], "line": [123.0, 90.7, 74.6, 64.7, 53.4, 44.7, 38.0, 34.6, 31.3, 28.8]}, "RPBE": {"bulk": 31.6, "film": [86.8, 70.1, 61.2, 55.6, 49.0, 43.7, 39.5, 37.4, 35.3, 33.7], "line": [151.0, 112.0, 92.3, 80.2, 66.2, 55.6, 47.2, 43.1, 39.0, 35.9]}}, "least_and_most_of_the_orientations_tried_in_r²SCAN_uohm_cm": {"film": {"5 nm": [26.8, 96.1], "10 nm": [22.4, 72.5], "20 nm": [20.1, 60.0]}, "line": {"5 nm": [43.1, 148.0], "10 nm": [30.5, 97.0], "20 nm": [24.0, 71.6]}}, "by_top_face_in_r²SCAN_uohm_cm": {"(001), with the current along [100]": {"film": {"5 nm": 26.8, "10 nm": 22.4, "20 nm": 20.1}, "line": {"5 nm": 43.7, "10 nm": 30.6, "20 nm": 24.0}}, "(001), with the current at right angles to [100]": {"film": {"5 nm": 26.8, "10 nm": 22.4, "20 nm": 20.1}, "line": {"5 nm": 43.7, "10 nm": 30.6, "20 nm": 24.0}}, "(100), with the current along [010]": {"film": {"5 nm": 33.8, "10 nm": 25.9, "20 nm": 21.8}, "line": {"5 nm": 43.7, "10 nm": 30.6, "20 nm": 24.0}}, "(100), with the current at right angles to [010]": {"film": {"5 nm": 96.1, "10 nm": 72.5, "20 nm": 60.0}, "line": {"5 nm": 148.0, "10 nm": 97.0, "20 nm": 71.6}}, "(110), with the current along [1-10]": {"film": {"5 nm": 35.7, "10 nm": 26.7, "20 nm": 22.1}, "line": {"5 nm": 45.3, "10 nm": 31.3, "20 nm": 24.3}}, "(110), with the current at right angles to [1-10]": {"film": {"5 nm": 95.4, "10 nm": 72.3, "20 nm": 60.0}, "line": {"5 nm": 147.0, "10 nm": 96.7, "20 nm": 71.4}}, "(101), with the current along [010]": {"film": {"5 nm": 33.3, "10 nm": 25.6, "20 nm": 21.6}, "line": {"5 nm": 43.8, "10 nm": 30.7, "20 nm": 24.1}}, "(101), with the current at right angles to [010]": {"film": {"5 nm": 84.3, "10 nm": 64.9, "20 nm": 54.4}, "line": {"5 nm": 132.0, "10 nm": 87.5, "20 nm": 64.9}}, "(111), with the current along [1-10]": {"film": {"5 nm": 35.1, "10 nm": 26.5, "20 nm": 22.0}, "line": {"5 nm": 45.4, "10 nm": 31.4, "20 nm": 24.4}}, "(111), with the current at right angles to [1-10]": {"film": {"5 nm": 90.4, "10 nm": 68.7, "20 nm": 57.1}, "line": {"5 nm": 139.0, "10 nm": 91.8, "20 nm": 68.0}}}, "mean_resistivity_of_a_10_nm_line": {"range_across_methods_as_percent_of_their_mean": 21.0, "over_copper's_in_the_same_functional": {"r²SCAN": 6.4, "PBEsol": 5.57, "RPBE": 6.4}}, "mean_resistivity_of_a_5_nm_line": {"range_across_methods_as_percent_of_their_mean": 21.0, "over_copper's_in_the_same_functional": {"r²SCAN": 5.27, "PBEsol": 4.51, "RPBE": 5.2}}, "run_times": ["r²SCAN relaxation of the crystal, with a search for lower electronic states, in the DFT code (5 atoms): 234 s on 16 vCPUs (AMD EPYC).", "PBEsol relaxation of the crystal, with a search for lower electronic states, in the DFT code (5 atoms): 108 s on 32 vCPUs (AMD EPYC).", "RPBE relaxation of the crystal, with a search for lower electronic states, in the DFT code (5 atoms): 152 s on 32 vCPUs (AMD EPYC).", "r²SCAN phonons and phonon-limited resistivity, in the DFT code (5 atoms): 1,217 s on 32 vCPUs (AMD EPYC).", "PBEsol phonons and phonon-limited resistivity, in the DFT code (5 atoms): 320 s on 32 vCPUs (AMD EPYC).", "RPBE phonons and phonon-limited resistivity, in the DFT code (5 atoms): 609 s on 32 vCPUs (AMD EPYC)."]}